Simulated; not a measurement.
{"material": "GaN with Lu on 8.33% of the cation sites, as a (0001) film at -1% biaxial strain", "series": ["GaN with 4 X on cation sites, in a cell of 48 formula units, as a film at -1% strain: the element X changes", "GaN with 4 Lu on cation sites, in a cell of 48 formula units, as a film: the strain changes", "GaN with n Lu on cation sites, in a cell of 48 formula units, as a film at -1% strain: the number n changes"], "method": "Plane-wave PAW DFT in our DFT code, with static nuclei, in a neutral periodic cell of 48 formula units, Ga44Lu4N48. Structures were searched with the learned potential PET-MAD, which also proposed the steps, and relaxed on r²SCAN+rVV10's forces at the k-point (¼, ¼, ¼). Values in r²SCAN, PBEsol and LDA are each relaxed again in that functional, on its own lattice, and HSE06's are single points on the r²SCAN+rVV10 structures. Energies, gaps and charges are taken on four k-points that include Γ, after a search for lower electronic states, which also tries spin in the main method, and in the others if the gap is narrow. A gap is between the last filled and the first empty level there, a defect's included. The smooth cutoff is centred at 570 eV, or 510 eV in HSE06. The film is a bulk cell with no surfaces, whose plane is held at this strain from the same composition's stress-free wurtzite phase (positive is tensile). Its height is free. The cations are in one fixed quasi-random arrangement. Coordinations are Hoppe's effective ones, with their weighted bond lengths. The layered structure is the wurtzite's own cell, relaxed with each column's mean buckling held at zero, so it needn't be a minimum. Two cells' levels are lined up by the mean electrostatic potential at their N atoms. There is no vibrational, surface or interface energy.", "known_errors": ["The checks against measurements give mean differences, for r²SCAN+rVV10 unless another method is named. Our marks were set beforehand. A value's is in brackets, and changes between compositions or stresses have to be within 50% of their size, with 80% going the right way.", "The lattice constant a, against AlScN and GaScN films: 0.8% off on 13 values (mark 1%); the changes are 31% off; 9 of 9 go the right way. This met our marks.", "The ratio c/a, against AlScN, AlBN, GaScN and ZnMgO films: 0.9% off on 20 values (mark 1.5%); the changes are 33% off; 12 of 12 go the right way. This met our marks.", "The HSE06 gap, against AlScN, AlBN, AlYN and ZnMgO films: 12% off on 13 values (mark 10%); the changes are 39% off; 7 of 8 go the right way. This missed our marks.", "The dopant's share past which rock salt is lower than wurtzite, against where it first appears in films: 33% off on 4 values (mark 25%). This missed our marks. It's 49% against 35 to 40% in AlScN, 37% against 58% in ZnMgO, and 19% against 30% in AlCrN.", "Other dopants weren't checked, nor the effects of vacancies or strain.", "VASP's r²SCAN+rVV10 differs by 1% on 7 energies (of 339 meV per formula unit on average).", "In undoped crystals, on 33 energies (of 350 meV per formula unit on average), the differences from the RPA are 3% for r²SCAN+rVV10, 5% for r²SCAN, 9% for PBEsol, 6% for LDA and 4% for HSE06.", "A doped cell's stress-free phases are searched twice, the second time harder. So a lower form may remain.", "Another quasi-random arrangement of the dopants changed 36 energies between phases by 5% on average, and 27 meV per formula unit at most."], "energy_over_the_wurtzite_phase_meV_per_formula_unit": {"layered hexagonal (held flat)": {"r²SCAN+rVV10": 566.9, "r²SCAN": 553.4, "PBEsol": 538.2, "LDA": 567.8, "HSE06": 563.4, "methods_agree_on_the_sign": "yes"}}, "lowest_of_these": {"r²SCAN+rVV10": "wurtzite", "r²SCAN": "wurtzite", "PBEsol": "wurtzite", "LDA": "wurtzite", "HSE06": "wurtzite"}, "changes": {"from": "GaN with Lu on 8.33% of the cation sites, as a (0001) film at 0% biaxial strain", "the layered hexagonal (held flat) phase's energy over the wurtzite phase's, in meV per formula unit": {"r²SCAN+rVV10": 52.0, "r²SCAN": 45.9, "PBEsol": 48.9, "LDA": 53.6, "HSE06": 46.8, "methods_agree_on_the_sign": "yes"}, "the wurtzite phase's gap, in eV": {"r²SCAN+rVV10": 0.08, "r²SCAN": 0.08, "PBEsol": 0.07, "LDA": 0.06, "HSE06": 0.09, "methods_agree_on_the_sign": "yes"}, "the wurtzite phase's last filled and first empty levels, in eV": {"HSE06": [-0.02, 0.07]}}, "phases": {"wurtzite": {"search": "PET-MAD relaxed 17 starts, of which 17 kept this phase, and r²SCAN+rVV10 refined 1.", "r²SCAN+rVV10": {"a_A": 3.189, "c_A": 5.237, "c_over_a": 1.642, "mean_u": 0.3758, "least_and_most_buckling_of_a_column_A": [0.55, 0.69], "volume_per_cation_site_A3": 23.06, "by_element": {"Ga": {"coordination": 4.0, "bond_A": 1.942, "bader_charge_e": 1.66}, "Lu": {"coordination": 4.0, "bond_A": 2.134, "bader_charge_e": 1.95}, "N": {"coordination": 3.9, "bond_A": 1.95, "bader_charge_e": -1.68}}, "mean_stress_in_the_plane_GPa": -4.1}, "r²SCAN": {"a_A": 3.196, "c_A": 5.248}, "PBEsol": {"a_A": 3.193, "c_A": 5.248}, "LDA": {"a_A": 3.163, "c_A": 5.202}, "gap_eV": {"r²SCAN+rVV10": 2.49, "r²SCAN": 2.48, "PBEsol": 2.02, "LDA": 2.25, "HSE06": 3.36}}, "layered hexagonal (held flat)": {"r²SCAN+rVV10": {"a_A": 3.189, "c_A": 5.217, "c_over_a": 1.636, "mean_u": 0.5, "least_and_most_buckling_of_a_column_A": [0.0, 0.0], "volume_per_cation_site_A3": 22.97, "by_element": {"Ga": {"coordination": 3.1, "bond_A": 1.835, "bader_charge_e": 1.68}, "Lu": {"coordination": 4.3, "bond_A": 2.128, "bader_charge_e": 1.97}, "N": {"coordination": 3.0, "bond_A": 1.841, "bader_charge_e": -1.7}}, "mean_stress_in_the_plane_GPa": -22.2}, "r²SCAN": {"a_A": 3.196, "c_A": 5.33}, "PBEsol": {"a_A": 3.193, "c_A": 5.238}, "LDA": {"a_A": 3.163, "c_A": 5.167}, "gap_eV": {"r²SCAN+rVV10": 2.43, "r²SCAN": 2.37, "PBEsol": 1.93, "LDA": 2.2, "HSE06": 3.28}, "last_filled_and_first_empty_levels'_shifts_from_the_wurtzite_phase_eV": {"HSE06": [0.19, 0.1]}}}, "r²SCAN+rVV10_structure_of_the_wurtzite_phase": {"cell_A": [[9.567, 0.0, 0.0], [0.0, 11.047, 0.0], [0.0, 0.0, 10.475]], "fractional_positions": {"Ga": "0.9991 0.0017 0.0002; 0.1653 0.2503 0.9991; 0.0013 0.1669 0.2504; 0.1602 0.4154 0.2471; 0.9954 0.9997 0.5001; 0.1613 0.2512 0.5000; 0.9998 0.1671 0.7495; 0.1637 0.4176 0.7533; 0.9985 0.5005 0.9998; 0.1647 0.7496 0.0001; 0.0020 0.6670 0.2501; 0.1616 0.9157 0.2463; 0.9946 0.4987 0.5008; 0.1603 0.7527 0.4999; 0.0006 0.6655 0.7497; 0.1629 0.9160 0.7551; 0.3323 0.0001 0.0015; 0.5005 0.2473 0.0044; 0.3301 0.1704 0.2473; 0.5043 0.4101 0.2485; 0.5053 0.2461 0.4959; 0.3311 0.1625 0.7532; 0.3313 0.5014 0.0077; 0.4971 0.7518 0.9957; 0.3298 0.6748 0.2478; 0.5009 0.9196 0.2458; 0.5042 0.7530 0.5050; 0.3289 0.6701 0.7522; 0.5011 0.9171 0.7543; 0.6682 0.0004 0.9997; 0.8338 0.2492 0.9998; 0.6692 0.1646 0.2498; 0.8359 0.4117 0.2504; 0.6729 0.9981 0.4995; 0.8336 0.2490 0.4996; 0.6686 0.1610 0.7489; 0.8379 0.4156 0.7509; 0.6688 0.4974 0.0014; 0.8374 0.7525 0.9971; 0.8375 0.9201 0.2495; 0.6751 0.4989 0.5029; 0.8353 0.7506 0.5044; 0.6707 0.6695 0.7511; 0.8356 0.9175 0.7506", "Lu": "0.3334 0.0000 0.4966; 0.5007 0.4127 0.7518; 0.3305 0.5028 0.4868; 0.6666 0.6686 0.2486", "N": "0.0004 0.0039 0.1857; 0.1645 0.2511 0.1844; 0.9984 0.1644 0.4379; 0.1464 0.4101 0.4304; 0.0004 0.0014 0.6877; 0.1671 0.2505 0.6888; 0.9998 0.1671 0.9361; 0.1661 0.4174 0.9410; 0.9972 0.5013 0.1858; 0.1638 0.7500 0.1852; 0.9979 0.6640 0.4381; 0.1489 0.9123 0.4305; 0.0003 0.4994 0.6879; 0.1637 0.7524 0.6877; 0.0004 0.6657 0.9357; 0.1648 0.9164 0.9416; 0.3304 0.0022 0.1912; 0.5009 0.2446 0.1891; 0.3310 0.1835 0.4310; 0.5189 0.4099 0.4360; 0.3306 0.9960 0.7020; 0.4996 0.2306 0.6807; 0.3327 0.1673 0.9402; 0.4974 0.4160 0.9559; 0.3331 0.5013 0.1988; 0.4858 0.7589 0.1781; 0.3333 0.6891 0.4326; 0.5182 0.9116 0.4305; 0.3203 0.5073 0.6907; 0.4996 0.7504 0.6927; 0.3310 0.6665 0.9390; 0.5007 0.9190 0.9397; 0.6693 0.9999 0.1856; 0.8353 0.2471 0.1869; 0.6710 0.1626 0.4361; 0.8342 0.4138 0.4369; 0.6687 0.9959 0.6872; 0.8328 0.2492 0.6872; 0.6668 0.1669 0.9367; 0.8343 0.4150 0.9371; 0.6701 0.4858 0.1845; 0.8488 0.7589 0.1814; 0.6685 0.6658 0.4534; 0.8347 0.9145 0.4369; 0.6819 0.5061 0.6874; 0.8369 0.7525 0.6907; 0.6675 0.6667 0.9411; 0.8340 0.9185 0.9363"}}, "run_times": ["one phase's search with PET-MAD, and its r²SCAN+rVV10 relaxations in our DFT code (96 atoms): 175 s on 4 vCPUs (AMD EPYC).", "one phase's search with PET-MAD, and its r²SCAN+rVV10 relaxations in our DFT code (96 atoms): 116 s on 8 vCPUs (AMD EPYC).", "one phase's r²SCAN+rVV10 relaxations in our DFT code as a clamped film, with starts and steps from PET-MAD (96 atoms): 94 s on 8 vCPUs (AMD EPYC).", "one route's r²SCAN+rVV10 relaxations and elastic bands in our DFT code, with starts and steps from PET-MAD (96 atoms): 728 s on 8 vCPUs (Intel Xeon).", "r²SCAN+rVV10 single points in our DFT code, with a search for lower electronic states and Bader charges (96 atoms): 283 s on 8 vCPUs (AMD EPYC).", "the phases, bands and saddle relaxed again in r²SCAN, in our DFT code, with steps from PET-MAD (96 atoms): 1,127 s on 8 vCPUs (Intel Xeon).", "r²SCAN single points in our DFT code, with a search for lower electronic states (96 atoms): 123 s on 8 vCPUs (AMD EPYC 9755).", "the phases, bands and saddle relaxed again in PBEsol, in our DFT code, with steps from PET-MAD (96 atoms): 456 s on 8 vCPUs (Intel Xeon).", "PBEsol single points in our DFT code, with a search for lower electronic states (96 atoms): 98 s on 8 vCPUs (AMD EPYC).", "the phases, bands and saddle relaxed again in LDA, in our DFT code, with steps from PET-MAD (96 atoms): 1,385 s on 8 vCPUs (Intel Xeon).", "LDA single points in our DFT code, with a search for lower electronic states (96 atoms): 65 s on 8 vCPUs (AMD EPYC).", "HSE06 single points in our DFT code, with a search for lower electronic states (96 atoms): 33 s on one H100."]}